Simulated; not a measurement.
{"formula": "Ca2BiVO6", "space_group": "Cmc2_1", "property": "point defect", "of": {"defect": "N on O's site", "site": ["O", "4a", 0, 0.0534, 0.3216]}, "method": {"name": "HSE06 supercell at one k-point, with the atoms held where r²SCAN left them after a search in PBEsol, and corrected for its size", "program": "VASP 6.6.1, with our DFT code for the band gap and the permittivities, and pydefect 0.10.1 for the correction", "known_error": "Only two deep acceptors' levels were checked, which were 0.06 and 0.13 eV deeper than measured."}, "notes": ["Only the nearest neighbours are listed, so longer bonds may be left out.", "In such a compound of Bi and V, HSE06's gap may be too wide as well as too narrow, and the levels' depths err with it."], "caution": "Some of these results are doubtful; see the notes after them.", "structure": {"cell": {"a": 8.877, "b": 11.937, "c": 5.545}, "sites": [["Ca", "8b", 0.1965, 0.1064, 0], ["Bi", "4a", 0, 0.4099, 0.0139], ["V", "4a", 0, 0.1836, 0.4523], ["O", "4a", 0, 0.0534, 0.3216], ["O", "4a", 0, 0.1825, 0.7621], ["O", "8b", 0.1525, 0.496, 0.7532], ["O", "8b", 0.1559, 0.2475, 0.3343]], "relaxed_in": "r²SCAN", "starting_structure": "a calculated one from the Materials Project"}, "values": {"host_band_gap_eV": 4.2, "stable_charges": null, "transition_levels": [{"charges": "+2/-1", "above_valence_band_eV": null, "below_conduction_band_eV": null}]}, "ground_state": {"method": "r²SCAN", "program": "our DFT code", "energy_above_hull_meV_per_atom": 0, "magnetic_order": "none"}, "notes_on_the_results": {"notes": ["Charges from +3 to −1 were calculated, in a supercell of 80 atoms whose images lie 10.5 Å apart. There, at one mean-value k-point, away from Γ, VASP relaxed 21 defect structures with PBEsol, and then, with r²SCAN, the best at each charge that the defect held. A relaxation stops, often at its first step in the second functional, once it is predicted to gain under 4 meV more in the first or 8 meV in the second, and that gain is counted. One that runs out of steps may have up to 50 meV left. The size correction (after Kumagai and Oba) uses a static permittivity of 9.9 to 15.7 by axis. Of three sites it is on the one that is lowest at a charge of −1, by 0.20 and 0.60 eV in PBEsol. Its other charges were started only there, and on another site its levels may differ. Of the four sites that O has, only three were calculated.", "VASP then ran HSE06 on five of the defect's structures and on the perfect cell, with the atoms held. Those are the states that were stable in r²SCAN or might become so, and the hybrid hasn't tested any other charge. The valence-band top is the perfect cell's highest level, moved by r²SCAN's step from its k-point to the true top, and the gap of 4.2 eV is HSE06's by our DFT code. These values leave out spin–orbit coupling, which hardly changes the ground state's gap.", "The study in r²SCAN has these doubts. The closed shell at a charge of +1 came out unstable beside a stable open one, from whose structure it wasn't started. So a lower form or spin of it may have been missed, and its energy and levels aren't settled. The hybrid ran only on its structures, so a level beside a charge of +1 isn't settled here either.", "As the Fermi level rises through the gap, the defect's charge seems to go from +2 to −1. (+2/−1) isn't settled, and came out 1.01 eV above the valence-band top and 3.19 eV below the conduction-band bottom. It takes more than one electron at once (negative U), and there the charge +1 lies 0.61 eV higher and 0 lies 0.14 eV higher.", "Counting from the valence-band top, the study from r²SCAN's energies, in the same gap, has (+2/−1) at 0.86 eV. Not all of that study's levels are settled.", "At a charge of −1, it has 1 V at 1.70 Å, where O had 1 V at 1.72 Å. At a charge of +2, with one unpaired electron and 81% of the atoms' spin on one N and one O, it has 1 O at 1.36 Å and 1 V at 1.90 Å, where O had 1 V at 1.72 Å, and lies 1.2 Å off the site, and one O atom has moved 1.6 Å towards the defect's site.", "At a charge of +3, HSE06 leaves a force of 1.6 eV/Å, net of any in the perfect cell, on an atom of a localised state that misses being stable by 0.44 eV, so that state might gain up to some tenths of an eV by relaxing.", "The remaining notes are on the crystal's structure and ground state.", "Without spin–orbit coupling, a wide gap in r²SCAN of an oxide of Bi is typically within about 10% of the measured edge of absorption."]}, "run_times": {"this_property": ["Our DFT code, r²SCAN single point (20 atoms, 36 k-points): 10 s on 4 vCPUs (AMD EPYC 9R45).", "Our DFT code, HSE06 single point with band energies (20 atoms, 36 k-points, bands at 4 k-points): 1.8 min on 16 vCPUs (AMD EPYC).", "Our DFT code, r²SCAN single point with band energies (20 atoms, 64 k-points, bands at 4 k-points): 21 s on 4 vCPUs (Intel Xeon 6975P-C).", "Our DFT code, r²SCAN DFPT Γ-point phonons, permittivity and Born charges with their ground state (20 atoms, 36 k-points, further k-points of its own for the field's response): 6 s on one H100 GPU.", "pydefect, finite-size charge corrections, 26 runs: 2 to 3 s each on 4 vCPUs, summing to 61 s.", "Its runs, timed or not, include those on the perfect crystal, and the semilocal search for the defect's structures."]}}